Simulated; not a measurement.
{"formula": "Co2Ni", "space_group": "Cmcm", "property": "phonon-limited electrical resistivity", "method": {"name": "Harmonic phonons and their coupling to each spin's electrons by linear response in PBEsol, without spin–orbit coupling, and then the Boltzmann equation with the spins held in the ground state's order, whose result our own script scales to the converged plasma energies", "program": "dft", "known_error": "It leaves out magnons and disorder of the spins, and in our tests it gave 0.24 to 0.79 times the measured resistivities of seven magnets that are ordered at 300 K, and Fe's current a polarisation of 21%, against 77% measured in a film (arXiv:2412.20531)."}, "notes": ["Its metals are perfectly ordered here, and a real alloy of them may not be. The resistivity is the ordered model's. Scattering by disorder is left out, and can far outweigh the phonons', so the disordered alloy's may be many times higher.", "The mesh of phonons stands for a supercell 12 Å wide.", "The resistivity that is given without an axis is the inverse of the conductivity's mean over directions, any mean free path is a mean too, and each plasma energy a root mean square.", "The current is shared between the spins by Ziman's formula, as if only phonons scattered, and no collision flipped a spin.", "Magnons and disorder of the spins are left out. They add to the resistivity and mix the two spins' currents, the more so the nearer the ordering temperature is, which isn't calculated here.", "A magnet's phonons are interpolated plainly, with no correction from the mesh for the Fermi surface, which can put λ a fifth or more off.", "These numbers are for spins that are held in order, which can itself make directions differ. If the real crystal orders only below 300 K, or not at all, then at 300 K its current isn't polarised, and any disordered moments may scatter more than the phonons do.", "It's in PBEsol since we don't run r²SCAN's linear response on magnets.", "The remaining notes are on the crystal's structure and ground state.", "r²SCAN puts the magnetic metals Cr, Fe and Co too low in energy beside many of their compounds, so one that has been made can seem unstable, most of all where that element is among its competing phases.", "r²SCAN can give a metal moments that are too large, or that the real one lacks, and can choose the wrong order."], "caution": "Some of these results are doubtful; see the notes after them.", "values": {"resistivity_300K_microohm_cm": 2.5, "resistivity_by_axis_300K_microohm_cm": {"a": 2.2, "c": 3.2}, "current_weighted_mean_free_path_300K_nm": 64, "currents_spin_polarisation_towards_the_majority_percent": 93, "largest_size_of_that_polarisation_along_any_direction_percent": 94, "carriers_by_spin": {"majority": {"plasma_energy_eV": 4.9, "states_at_fermi_level_per_eV_per_atom": 0.16, "electron_phonon_coupling_lambda": 0.063, "transport_electron_phonon_coupling": 0.061}, "minority": {"plasma_energy_eV": 2.5, "states_at_fermi_level_per_eV_per_atom": 0.72, "electron_phonon_coupling_lambda": 0.46, "transport_electron_phonon_coupling": 0.46}}}, "structure": {"cell": {"a": 7.41, "b": 4.304, "c": 3.984}, "sites": [["Co", "8g", 0.1675, 0.1626, 0.25], ["Ni", "4c", 0, 0.6608, 0.25]], "relaxed_in": "r²SCAN", "starting_structure": "a calculated one from the Alexandria database"}, "ground_state": {"method": "r²SCAN", "program": "dft", "energy_above_hull_meV_per_atom": 15, "magnetic_order": "ferromagnetic"}, "notes_on_the_results": {"notes": ["The values aren't for the structure given, but for the one to which it relaxes again in PBEsol, where its volume is 2.1% smaller. The moments within its atoms' spheres are 13% below the ground state's, and its net moment is 3.87 μB per formula unit, against the ground state's 4.30.", "Any mean free path isn't scaled to the converged plasma energies, and its convergence wasn't checked. With an eighth of the points on the mesh for the Fermi surface, the resistivity differs by up to 2%. For any spin that carries much of the current, the full mesh's density of states is within 3% of the converged one. The phonons' own mesh wasn't refined. The phonons were calculated directly at none of the wavevectors that would double the primitive cell, so an instability there could be missed."]}, "run_times": {"this_property": ["PBEsol single point, 2 runs (6 atoms, spin-polarised): 7 s (126 k-points) and 29 s (1,584 k-points) on 4 vCPUs (Intel Xeon).", "PBEsol relaxation (6 atoms, 600 k-points, spin-polarised, 7 steps): 32 s on 4 vCPUs (Intel Xeon).", "PBEsol DFPT electron–phonon coupling with its ground state and Boltzmann resistivity (6 atoms, 9×9×9 k-mesh, 3×3×3 q-mesh, 22×22×22 fine k- and q-mesh, spin-polarised): 46 min on 60 vCPUs (Intel Xeon).", "Together these used 47 vCPU-hours."]}}